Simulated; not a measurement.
{"material": "amorphous Zr₀.₇Ta₀.₃O₂.₁₅ on Si₃Ge", "family": "amorphous insulators on silicon, germanium and other cubic channels", "design": {"channel": "Si3Ge", "host": "Zr", "guest": "Ta", "share": 0.3, "nitrogen": 0}, "what": "one cell of amorphous Zr₀.₇Ta₀.₃O₂.₁₅", "formula": "Ta10Zr23O71", "method": "Quenched from the melt with the learned potential PET-MAD, which also gave the vibrations, and relaxed with its cell in r²SCAN (our DFT code). The gap with vibrations is from one snapshot, so its difference from the gap at rest is noisy. A gap is at Γ. It passes over one filled level for every 20 anions, and up to as many empty ones that are spread over fewer than ten atoms. The optical permittivity is from r²SCAN in VASP.", "check_against_measurements": {"summary": "This method failed its check, against internal photoemission from one group on 12 channels and photoemission from seven groups on silicon. Between channels, a change in the insulator's conduction edge over the channel's valence edge was 0.68 eV off (root mean square), where 0.5 was allowed and predicting no change gives 0.70. A change of insulator was 0.69 eV off for electrons, against 0.64, and 0.87 for holes, against 0.92. Without silica, both were about twice as far off as predicting no change. Against internal photoemission, the conduction edges of insulators other than silica lay 0.5 eV too low on silicon, on average, and 0.5 eV too high on germanium. Barriers for holes were 0.7 eV too high on average, and Al₂O₃'s and HfO₂'s on silicon 0.9 to 2.3 eV too high. Nine of the alloy channels weren't compared, SiGe among them. The channel's gap, which the barrier for electrons subtracts, is unchecked, as are the density, the permittivity and the bonds.", "properties": {}}, "caveats": ["By our own rule, a cell is partly crystallised if its cations' strongest Bragg peak is over half a perfect crystal's. Glassy ones have 0.15 to 0.4 of it, and some lie between.", "The hybrid's gaps of these glasses can miss those of real films by about 2 eV either way. Silica's is 9.9 eV against a measured 8.9 (Afanas'ev and Stesmans, 2000)."], "quench_ps": 13.8, "partly_crystallised": false, "density_g_cm3": 5.839, "optical_permittivity_zz": 4.172, "gap_ev": {"r2scan": 4.054, "hse06": 5.145, "dielectric_dependent_pbe0": 5.817, "dielectric_dependent_pbe0_with_vibrations": 5.762}, "cations": {"Ta": {"anions_around": 5.4, "median_bond_angstrom": 1.935}, "Zr": {"anions_around": 6.609, "median_bond_angstrom": 2.139}}, "largest_force_left_ev_angstrom": 0.033, "structure_from_learned_potential": {"lattice_angstrom": [[11.287, 0.0, 0.0], [0.0, 11.287, 0.0], [0.0, 0.0, 11.287]], "sites_fractional": [["Ta", 0.6093, 0.8645, 0.0959], ["O", 0.4012, 0.5592, 0.675], ["O", 0.9963, 0.3941, 0.6624], ["Ta", 0.8494, 0.829, 0.8866], ["O", 0.5053, 0.1969, 0.1707], ["O", 0.6121, 0.5976, 0.5231], ["O", 0.946, 0.4018, 0.1707], ["O", 0.682, 0.7881, 0.9539], ["O", 0.4967, 0.3704, 0.9678], ["O", 0.0989, 0.1186, 0.9343], ["O", 0.5607, 0.15, 0.8402], ["O", 0.6514, 0.4802, 0.7782], ["O", 0.1518, 0.4656, 0.0025], ["O", 0.8991, 0.2285, 0.3414], ["Zr", 0.4119, 0.042, 0.1199], ["Ta", 0.6255, 0.0316, 0.7511], ["O", 0.9533, 0.8505, 0.3497], ["O", 0.5182, 0.622, 0.8862], ["Ta", 0.4443, 0.622, 0.5296], ["Zr", 0.247, 0.3959, 0.357], ["O", 0.1173, 0.5602, 0.7408], ["Ta", 0.7231, 0.5526, 0.4058], ["Zr", 0.5939, 0.2187, 0.0053], ["O", 0.4129, 0.409, 0.2127], ["O", 0.0868, 0.0634, 0.534], ["O", 0.5821, 0.2387, 0.4151], ["O", 0.1491, 0.2495, 0.7338], ["Zr", 0.9075, 0.7582, 0.1984], ["O", 0.6025, 0.0314, 0.0459], ["O", 0.9245, 0.9689, 0.976], ["O", 0.0546, 0.8598, 0.1332], ["O", 0.8656, 0.9112, 0.5508], ["Zr", 0.4251, 0.5996, 0.2245], ["Zr", 0.4628, 0.1912, 0.5572], ["O", 0.1086, 0.0727, 0.2652], ["Zr", 0.1589, 0.6174, 0.1067], ["O", 0.925, 0.1973, 0.0884], ["O", 0.5197, 0.91, 0.7481], ["Zr", 0.1526, 0.7362, 0.7607], ["Ta", 0.0174, 0.538, 0.5749], ["O", 0.3395, 0.2438, 0.4316], ["Ta", 0.6886, 0.6023, 0.8797], ["Zr", 0.7707, 0.8941, 0.4042], ["Zr", 0.0354, 0.8781, 0.5162], ["O", 0.8326, 0.2316, 0.5738], ["O", 0.3817, 0.4982, 0.4369], ["Zr", 0.5725, 0.3407, 0.2646], ["O", 0.3477, 0.5707, 0.0494], ["O", 0.9481, 0.1208, 0.7417], ["Zr", 0.0096, 0.211, 0.6137], ["Zr", 0.1082, 0.9377, 0.9629], ["Zr", 0.0322, 0.2371, 0.2267], ["Zr", 0.4464, 0.886, 0.3979], ["O", 0.1793, 0.8656, 0.6389], ["O", 0.7692, 0.9755, 0.8182], ["O", 0.1872, 0.7383, 0.9571], ["O", 0.1857, 0.8916, 0.3992], ["O", 0.8666, 0.5366, 0.5022], ["O", 0.5916, 0.5292, 0.2868], ["O", 0.7479, 0.8621, 0.192], ["O", 0.5171, 0.9225, 0.2312], ["O", 0.4786, 0.3266, 0.6626], ["O", 0.0138, 0.6241, 0.2007], ["O", 0.4396, 0.8922, 0.0076], ["O", 0.3991, 0.7837, 0.5618], ["O", 0.2021, 0.3107, 0.1909], ["O", 0.7709, 0.5117, 0.9928], ["Zr", 0.9109, 0.1351, 0.9105], ["O", 0.2939, 0.3648, 0.8604], ["O", 0.2385, 0.9825, 0.0831], ["O", 0.9587, 0.3452, 0.9113], ["O", 0.8021, 0.6915, 0.7896], ["O", 0.2427, 0.9716, 0.8373], ["O", 0.7602, 0.2356, 0.9375], ["O", 0.3745, 0.016, 0.5097], ["O", 0.783, 0.6855, 0.3307], ["O", 0.3297, 0.7605, 0.7876], ["O", 0.0129, 0.8327, 0.823], ["O", 0.3295, 0.0133, 0.2833], ["O", 0.2409, 0.5451, 0.2496], ["O", 0.1194, 0.2655, 0.4073], ["O", 0.2718, 0.764, 0.186], ["Ta", 0.7627, 0.2162, 0.4299], ["Zr", 0.1083, 0.4024, 0.8286], ["O", 0.3504, 0.1821, 0.0014], ["O", 0.4312, 0.7088, 0.3639], ["O", 0.7443, 0.0612, 0.3728], ["O", 0.6965, 0.3235, 0.134], ["Zr", 0.261, 0.1532, 0.8432], ["O", 0.7353, 0.3857, 0.3715], ["Zr", 0.3865, 0.731, 0.9583], ["Zr", 0.2162, 0.1034, 0.412], ["Zr", 0.3469, 0.922, 0.6826], ["Ta", 0.8492, 0.3616, 0.0489], ["O", 0.6178, 0.0979, 0.6006], ["O", 0.6065, 0.8646, 0.4558], ["O", 0.5229, 0.7123, 0.116], ["O", 0.0327, 0.7073, 0.5939], ["Ta", 0.1858, 0.9029, 0.2295], ["O", 0.3647, 0.1111, 0.7027], ["O", 0.893, 0.7398, 0.0167], ["Zr", 0.4715, 0.4394, 0.7934], ["Zr", 0.3161, 0.3736, 0.0504], ["O", 0.1286, 0.4963, 0.4678]]}, "structure_after_r2scan": {"lattice_angstrom": [[11.312, 0.062, -0.014], [0.062, 11.138, 0.071], [-0.014, 0.071, 11.386]], "sites_fractional": [["Ta", 0.6095, 0.8621, 0.0957], ["O", 0.4016, 0.559, 0.6735], ["O", 0.9926, 0.3928, 0.6654], ["Ta", 0.8515, 0.8291, 0.8873], ["O", 0.506, 0.1962, 0.172], ["O", 0.6119, 0.5949, 0.5235], ["O", 0.9431, 0.4015, 0.1721], ["O", 0.6846, 0.7858, 0.9559], ["O", 0.4947, 0.3726, 0.9679], ["O", 0.1017, 0.1226, 0.9353], ["O", 0.5606, 0.1558, 0.8418], ["O", 0.651, 0.4782, 0.7791], ["O", 0.1489, 0.4694, 0.0018], ["O", 0.9048, 0.2231, 0.3475], ["Zr", 0.4109, 0.0417, 0.1208], ["Ta", 0.6214, 0.0321, 0.7558], ["O", 0.9555, 0.8507, 0.3465], ["O", 0.5176, 0.6231, 0.8846], ["Ta", 0.4446, 0.6209, 0.5282], ["Zr", 0.2456, 0.3976, 0.3554], ["O", 0.1146, 0.5593, 0.7401], ["Ta", 0.7218, 0.5529, 0.4051], ["Zr", 0.5924, 0.2191, 0.0073], ["O", 0.4129, 0.4109, 0.2114], ["O", 0.0877, 0.0648, 0.5317], ["O", 0.5829, 0.2425, 0.4188], ["O", 0.1494, 0.2489, 0.733], ["Zr", 0.9087, 0.758, 0.1976], ["O", 0.6013, 0.0304, 0.0443], ["O", 0.9277, 0.9691, 0.975], ["O", 0.059, 0.8538, 0.1321], ["O", 0.8682, 0.9134, 0.5449], ["Zr", 0.4207, 0.6032, 0.2242], ["Zr", 0.4629, 0.1921, 0.5562], ["O", 0.1087, 0.0709, 0.2651], ["Zr", 0.1555, 0.622, 0.1039], ["O", 0.9231, 0.1949, 0.092], ["O", 0.517, 0.9084, 0.7557], ["Zr", 0.152, 0.7366, 0.7594], ["Ta", 0.0155, 0.5373, 0.5753], ["O", 0.3401, 0.2441, 0.43], ["Ta", 0.688, 0.603, 0.8783], ["Zr", 0.7725, 0.8939, 0.4013], ["Zr", 0.038, 0.8786, 0.5131], ["O", 0.831, 0.2274, 0.5754], ["O", 0.3778, 0.4992, 0.4368], ["Zr", 0.5717, 0.3406, 0.2655], ["O", 0.3448, 0.5727, 0.0477], ["O", 0.9507, 0.1172, 0.7458], ["Zr", 0.0079, 0.2081, 0.6171], ["Zr", 0.1109, 0.9377, 0.9626], ["Zr", 0.0327, 0.2386, 0.2271], ["Zr", 0.4503, 0.8875, 0.3987], ["O", 0.18, 0.866, 0.6381], ["O", 0.7669, 0.9752, 0.8196], ["O", 0.1882, 0.7437, 0.9555], ["O", 0.188, 0.8904, 0.3987], ["O", 0.8651, 0.5371, 0.5029], ["O", 0.5889, 0.5304, 0.2899], ["O", 0.7487, 0.863, 0.1894], ["O", 0.5183, 0.92, 0.2305], ["O", 0.477, 0.3263, 0.6626], ["O", 0.0131, 0.6208, 0.2017], ["O", 0.4389, 0.8932, 0.0083], ["O", 0.4019, 0.7854, 0.5608], ["O", 0.2032, 0.3099, 0.1882], ["O", 0.7693, 0.5126, 0.9933], ["Zr", 0.9127, 0.1395, 0.9129], ["O", 0.29, 0.3624, 0.8624], ["O", 0.2376, 0.9837, 0.0849], ["O", 0.9567, 0.345, 0.9142], ["O", 0.8034, 0.6914, 0.7911], ["O", 0.2421, 0.9709, 0.8366], ["O", 0.7594, 0.2361, 0.9404], ["O", 0.3742, 0.018, 0.5093], ["O", 0.783, 0.6862, 0.33], ["O", 0.3286, 0.7575, 0.7855], ["O", 0.012, 0.8323, 0.8218], ["O", 0.3299, 0.0123, 0.2834], ["O", 0.2383, 0.5464, 0.2461], ["O", 0.1217, 0.2664, 0.3999], ["O", 0.276, 0.7631, 0.1861], ["Ta", 0.7658, 0.2162, 0.4302], ["Zr", 0.1054, 0.4013, 0.8299], ["O", 0.354, 0.1811, 0.0012], ["O", 0.4328, 0.7102, 0.3641], ["O", 0.7391, 0.063, 0.3694], ["O", 0.6945, 0.3245, 0.1344], ["Zr", 0.2643, 0.1548, 0.8429], ["O", 0.739, 0.3852, 0.3674], ["Zr", 0.3866, 0.7318, 0.956], ["Zr", 0.218, 0.1027, 0.4104], ["Zr", 0.3476, 0.9209, 0.6825], ["Ta", 0.8463, 0.3606, 0.0516], ["O", 0.6155, 0.095, 0.6044], ["O", 0.6103, 0.8626, 0.4555], ["O", 0.5225, 0.7101, 0.1139], ["O", 0.033, 0.7082, 0.5927], ["Ta", 0.186, 0.902, 0.2301], ["O", 0.3667, 0.1103, 0.7037], ["O", 0.8979, 0.7386, 0.0169], ["Zr", 0.4737, 0.439, 0.7925], ["Zr", 0.3145, 0.376, 0.0505], ["O", 0.1262, 0.4945, 0.4692]]}, "run_times": ["r²SCAN and HSE06 on the channel's crystal in our DFT code (8 atoms): 120 s on 16 vCPUs (Intel Xeon).", "melt, quench and vibrations of the glass with PET-MAD, 6 runs (104 atoms): 2,234 to 3,612 s each on 4 vCPUs (AMD EPYC).", "r²SCAN relaxation of the glass in our DFT code, 6 runs (104 atoms): 154 to 640 s each on 16 vCPUs (AMD EPYC, Intel Xeon).", "levels of the glass in our DFT code, once with HSE06 and twice with dielectric-dependent PBE0, 6 runs (104 atoms): 223 to 588 s each on 16 vCPUs (AMD EPYC, Intel Xeon).", "melt and quench of the insulator on the channel with PET-MAD, 10 runs (211 atoms): 660 to 1,141 s each on 16 vCPUs (AMD EPYC, Intel Xeon).", "r²SCAN relaxation of the stack in our DFT code, 10 runs (211 atoms): 143 to 467 s each on 16 vCPUs (Intel Xeon)."]}